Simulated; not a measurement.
{"formula": "Ta2RuPdSn2", "space_group": "I-42d", "property": "relaxed structure and formation energy", "method": {"name": "r²SCAN", "program": "dft", "known_error": "On alloys and other crystals with few anions or none in our tests, it missed measured formation enthalpies by 0.05 eV per atom and volumes by 1.5% on average. Its competing phases and elements may have used any of our builds. Put on one zero, their energies agreed within 0.13 meV per atom in nine of ten, but about one magnetic run in fifty ended in another state."}, "notes": ["A learned potential took the relaxation's first steps, and DFT finished it. No distortion of lower symmetry was looked for, except any that an order of spins or orbitals brings, so the crystal may be unstable against one.", "The values with spin–orbit coupling rest on a further run, with no atom moved. All the others leave it out.", "The hull is built from a list of measured and predicted phases of these elements, in the same method. Most of those were relaxed by a learned potential and then loosely by DFT, which in a few left the potential's cell as it was.", "In our tests the cohesive energies of 22 transition metals missed by 0.4 eV per atom on average, and a compound carries its elements' errors in proportion.", "Our list of phases has no other structure of this formula, so none was compared.", "In an intermetallic compound, boride, carbide or silicide of a transition metal, the gap in r²SCAN can be too wide as well as too narrow."], "values": {"formation_energy_eV_per_atom": -0.303, "energy_above_hull_meV_per_atom": 50, "cohesive_energy_eV_per_atom": 5.77, "band_gap_eV": 0.92, "gap_is_direct": false, "least_direct_gap_eV": 1.14, "density_g_per_cm3": 11.31, "volume_Å3_per_atom": 19.74, "magnetic_order": "none", "formation_energy_with_spin_orbit_eV_per_atom": -0.301, "band_gap_with_spin_orbit_eV": 0.85, "least_direct_gap_with_spin_orbit_eV": 1.07, "dimensions_of_bonding": 3, "is_polar": false, "nearest_neighbours_Å": {"Ta–Ru": 2.64, "Pd–Sn": 2.67}, "neighbours": {"Ta": "2 Ru at 2.64 Å, 2 Pd at 2.72 Å and 6 Sn at 3.04 to 3.16 Å", "Ru": "4 Ta at 2.64 Å and 4 Sn at 2.68 Å", "Pd": "4 Sn at 2.67 Å and 4 Ta at 2.72 Å", "Sn": "2 Pd at 2.67 Å, 2 Ru at 2.68 Å and 6 Ta at 3.04 to 3.16 Å"}, "lowest_mixture_of_other_formulas": [{"formula": "Ta3Ru", "space_group": "P4/mmm", "share_of_atoms": 0.381, "formation_energy_eV_per_atom": -0.313, "structure_is_from": "Alexandria"}, {"formula": "PdSn2", "space_group": "Fm-3m", "share_of_atoms": 0.357, "formation_energy_eV_per_atom": -0.338, "structure_is_by_analogy": true}, {"formula": "Ta2Ru3Sn2", "space_group": "R3m", "share_of_atoms": 0.167, "formation_energy_eV_per_atom": -0.39, "structure_is_from": "OQMD"}, {"formula": "PdSn", "space_group": "Pnma", "share_of_atoms": 0.095, "formation_energy_eV_per_atom": -0.503, "structure_is_from": "the Materials Project"}], "energy_above_that_mixture_meV_per_atom": 50}, "structure": {"cell": {"a": 6.193, "c": 12.35}, "sites": [["Ta", "8d", 0.239, 0.25, 0.125], ["Ru", "4a", 0, 0, 0], ["Pd", "4b", 0, 0, 0.5], ["Sn", "8d", 0.7486, 0.25, 0.125]], "relaxed_in": "r²SCAN", "before_relaxation": {"source": "a calculated one from the Open Quantum Materials Database", "space_group": "I-42d", "cell": {"a": 6.224, "c": 12.397}, "sites": [["Ta", "8d", 0.2399, 0.25, 0.125], ["Ru", "4a", 0, 0, 0], ["Pd", "4b", 0, 0, 0.5], ["Sn", "8d", 0.7498, 0.25, 0.125]]}}, "notes_on_the_results": {"notes": ["The formation energy is relative to bcc Ta, hcp Ru, fcc Pd (ferromagnetic in r²SCAN, unlike the real metal; the moments lower that metal by about 10 meV per Pd atom) and grey Sn.", "The PdSn₂ in the mixture lies 7 meV per atom below a measured form, which is in space group I4_1/acd (COD 1536200).", "No moments survive from a start with parallel spins.", "The band gap is indirect, from the zone-boundary point k = (0.5, 0.5, 0) to a point near k = (0, 0, 0.79). The least direct gap lies at Γ. Here k is in the reciprocal axes of the conventional cell."]}, "run_times": {"relaxation_and_ground_state": ["The learned potential PET-MAD, first guess at the structure, which DFT may not use (12 atoms): 12 s on 4 vCPUs (AMD EPYC).", "r²SCAN single point, 4 runs (12 atoms): from 12 s (75 k-points) to 19 s (6×6×6 k-mesh) on 4 vCPUs (AMD EPYC), summing to 66 s.", "r²SCAN relaxation (12 atoms, 75 k-points, 4 steps): 19 s on 4 vCPUs (AMD EPYC).", "r²SCAN single point with band energies, 3 runs (12 atoms, 5×5×5 k-mesh): from 19 s (bands at 13 k-points) to 30 s (bands at 61 k-points) on 4 vCPUs (AMD EPYC), summing to 69 s.", "r²SCAN+SOC single point with band energies (12 atoms, 75 k-points, bands at 9 k-points): 17 s on 16 vCPUs (AMD EPYC).", "Together these used 16 vCPU-minutes."]}}